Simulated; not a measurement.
{"material": "amorphous Si₆₄B₃₀Ge₆ oxide", "nominal_atomic_percent": {"B": 10.53, "Ge": 2.11, "O": 64.91, "Si": 22.46}, "how_its_cells_were_made": "The learned potential PET-MAD-S 1.6 cooled 6 melts of about 98 atoms (starting temperature 4400 to 4500 K) at 120 K/ps, with its pressure corrected to DFT's, to 45% of their starting temperature, and then to 300 K in a few ps. VASP, in r²SCAN+rVV10 without spin, then relaxed each glass's atoms and volume at 0 K. Springs kept the hot anions from pairing. So fast a quench leaves more disorder than a real glass has, and the composition may really crystallise or unmix.", "cell": "Number 5 of 6. One cell's values scatter about the glass's.", "atoms_in_the_cell": {"B": 10, "Ge": 2, "O": 65, "Si": 23}, "structure": {"method": "A learned potential's quench, last relaxed in r²SCAN+rVV10 by our DFT code.", "cubic_cell_side_angstrom": 10.996, "positions_angstrom": {"B": [[0.26, 3.62, 6.81], [9.26, 10.34, 7.18], [8.58, 6.69, 2.87], [5.99, 9.86, 0.66], [10.17, 3.11, 4.84], [5.24, 4.82, 9.29], [6.99, 3.1, 10.0], [3.27, 0.4, 9.72], [3.04, 5.13, 8.42], [2.02, 8.08, 1.48]], "Ge": [[8.12, 10.3, 2.43], [5.23, 8.52, 9.03]], "O": [[9.83, 9.89, 2.1], [4.53, 2.9, 4.12], [6.71, 1.58, 5.16], [2.45, 5.94, 7.49], [5.45, 0.08, 0.98], [3.48, 8.28, 8.93], [8.32, 0.29, 6.87], [9.33, 9.8, 8.43], [4.03, 6.28, 4.19], [8.36, 3.08, 10.03], [5.0, 5.73, 10.3], [0.38, 7.56, 6.71], [2.16, 2.34, 2.94], [6.35, 4.05, 9.26], [3.28, 4.6, 2.4], [0.73, 0.26, 3.68], [7.98, 2.91, 7.08], [10.87, 2.66, 5.93], [4.35, 4.8, 8.27], [7.01, 9.37, 1.44], [7.0, 3.01, 3.05], [5.45, 9.1, 10.65], [10.29, 10.7, 10.62], [9.01, 3.83, 1.45], [2.25, 7.88, 0.16], [6.47, 7.35, 8.54], [9.28, 6.91, 1.72], [10.13, 9.91, 6.22], [3.84, 8.34, 5.84], [2.61, 10.39, 10.34], [7.63, 8.21, 6.22], [0.52, 3.28, 8.1], [0.14, 1.33, 1.45], [7.1, 7.04, 0.3], [4.22, 10.95, 5.98], [8.48, 0.8, 1.5], [0.74, 8.9, 9.27], [0.55, 8.74, 4.37], [9.41, 8.19, 10.42], [3.75, 1.45, 10.42], [2.33, 4.56, 9.48], [7.97, 5.64, 6.93], [5.61, 9.8, 7.92], [5.93, 1.31, 7.58], [10.91, 3.83, 10.59], [0.18, 5.81, 8.75], [0.36, 4.91, 6.33], [5.94, 8.13, 4.23], [2.37, 7.12, 2.38], [2.89, 9.9, 3.96], [6.51, 4.16, 5.33], [8.56, 7.66, 3.83], [10.56, 2.69, 3.61], [4.89, 6.63, 1.73], [6.3, 2.13, 10.67], [1.79, 9.82, 6.38], [3.51, 0.37, 8.38], [6.52, 4.61, 1.09], [7.71, 10.07, 4.11], [9.03, 5.58, 10.45], [9.11, 3.97, 5.01], [5.61, 6.52, 6.26], [7.85, 5.56, 3.1], [1.45, 9.26, 1.9], [4.5, 2.44, 1.62]], "Si": [[7.46, 8.53, 4.63], [7.92, 4.23, 6.12], [7.64, 4.21, 2.21], [0.83, 6.15, 7.29], [1.35, 9.79, 3.43], [6.13, 2.89, 4.4], [6.96, 6.94, 7.03], [3.63, 6.15, 2.64], [5.02, 1.53, 0.42], [4.82, 0.15, 7.47], [3.19, 9.78, 5.55], [10.22, 9.37, 9.69], [4.83, 7.31, 5.11], [0.73, 4.37, 9.31], [0.68, 1.7, 2.94], [0.44, 9.0, 5.97], [9.33, 4.06, 10.88], [10.0, 0.23, 1.11], [2.27, 8.87, 9.88], [8.72, 6.97, 0.2], [5.89, 6.03, 0.62], [7.28, 1.49, 6.69], [3.59, 3.06, 2.78]]}}, "density": {"method": "The volume that VASP's r²SCAN+rVV10 gave after the learned potential's quench.", "known_error": "It was 4% from the measured density (root mean square) in 45 oxide glasses and dense films.", "g_per_cm3": 2.42}, "thermal_conductivity": {"method": "Calculated by the harmonic theory of Allen and Feldman, in r²SCAN+rVV10 without spin, by our plane-wave PAW DFT code. That relaxed the cell's atoms again at its volume, to 0.003 eV/Å, and found its force constants by perturbation theory, at 500 eV and Γ. They were interpolated to 4×4×4 wavevectors, with the long-ranged forces of the Born charges. A mode's diffusivity sums its couplings to the others by the heat flux, and we gave that sum's delta function a Gaussian's standard deviation of 1.6 meV, which is four spacings of the lower half of the modes. The modes have Bose–Einstein statistics, and the structure is frozen at every temperature. Anharmonicity, the long free paths of sound waves, any electrons' heat and a film's interfaces are left out.", "known_error": "It usually reads low, and it failed its check on films. For about 55 bulk oxide glasses at room temperature, it gave a median 0.8 of the measured value, and 0.65 to 1.1 for eight in ten. About a quarter of those were measured as diffusivities, which we multiplied by our own heat capacities. For 19 oxide and nitride films the median was 0.8 too, but that range was 0.5 to 1.6, and it predicted the changes between one laboratory's films no better than assuming none. In–Zn and In–Ga–Zn oxides read 0.45 to 0.75, and no oxide of Hf or Zr could be checked. Other temperatures are nearly unchecked, and the cold values can be much lower still, as Si₃N₄'s was at 100 K.", "at_300_k_w_per_m_k": 0.735, "along_x_y_and_z_at_300_k_w_per_m_k": [0.749, 0.745, 0.711], "by_temperature_w_per_m_k": {"100 K": 0.37, "150 K": 0.506, "200 K": 0.604, "250 K": 0.678, "300 K": 0.735, "400 K": 0.818, "500 K": 0.872, "600 K": 0.91}}, "dielectric_response": {"method": "Perturbation theory in r²SCAN+rVV10 by our DFT code, on a shifted 2×2×2 mesh, with the ions' part from the harmonic modes at Γ. One soft mode can dominate that part in a cell.", "known_error": "These weren't themselves checked against measurements. In 356 oxide cells both constants were a median 2% above those of a method in VASP, whose static constant erred by about 25% against measured oxides. That one was 1.6 to 1.8 times too high for five of nine films with much La or Zr, and only 0.4 to 0.6 of the four highest measured constants, those of Nb₂O₅, SrTa₂O₆, LaLuO₃ and a bismuth borate.", "electronic_dielectric_constant": 2.28, "static_dielectric_constant": 3.99, "mean_born_charges_e": {"B": 2.25, "Ge": 3.1, "O": -1.58, "Si": 3.21}}, "run_times": ["r²SCAN+rVV10 relaxation, perturbation theory with a field and Allen–Feldman sums in our DFT code (100 atoms): 467 s on 16 vCPUs (AMD EPYC)."]}